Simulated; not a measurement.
{"formula": "Ge64O", "space_group": "P-43m", "property": "Bader charges", "method": {"name": "r²SCAN, with Bader's analysis of the density", "program": "our DFT code", "known_error": "In our tests on over 100 crystals, our DFT code's and VASP's mean charges of an element differed by 0.01 e in the median, and by about 0.3 e at most, in perchlorates, where our DFT code's match a calculation with all the electrons."}, "notes": ["Sites are numbered by element in the order of the structure's list, and are given only where an element's atoms differ by 0.05 e or more.", "A Bader charge is not an oxidation state: in a salt it's usually smaller, and in an alloy it also counts how the atoms share the space.", "Our own script averages the atoms' charges, and gives any maximum of the density on a bond between two like atoms of a non-metal or metalloid to those atoms.", "Electrons between the atoms, as in an electride, count as an atom's unless the density has a maximum there."], "values": {"mean_charges_e": {"Ge": 0.02, "O": -1.23}, "charges_of_unlike_sites_e": {"Ge1": 0.34, "Ge2": -0.02, "Ge3": 0.0, "Ge4": 0.01, "Ge5": 0.01, "Ge6": 0.01, "Ge7": 0.0, "Ge8": 0.0, "Ge9": -0.01}, "mean_basin_volumes_Å3": {"Ge": 22.8, "O": 11.6}}, "structure": {"cell": {"a": 11.371}, "sites": [["Ge", "4e", 0.1096, 0.1096, 0.1096], ["Ge", "4e", 0.2438, 0.2438, 0.2438], ["Ge", "4e", 0.6252, 0.6252, 0.6252], ["Ge", "4e", 0.7506, 0.7506, 0.7506], ["Ge", "6f", 0.2595, 0, 0], ["Ge", "6g", 0.2497, 0.5, 0.5], ["Ge", "12h", 0.2527, 0.5, 0], ["Ge", "12i", 0.1261, 0.1261, 0.6213], ["Ge", "12i", 0.3731, 0.3731, 0.1267], ["O", "1a", 0, 0, 0]], "relaxed_in": "r²SCAN", "starting_structure": "a calculated one from the Open Quantum Materials Database"}, "ground_state": {"method": "r²SCAN", "program": "our DFT code", "energy_above_hull_meV_per_atom": 58, "magnetic_order": "none"}, "run_times": {"this_property": ["Our DFT code, r²SCAN single point with Bader charges (65 atoms, 128 k-points): 6.2 min on 16 vCPUs (Intel Xeon)."]}}